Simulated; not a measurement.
{"formula": "CaMg2NpO6", "space_group": "R3", "property": "electric field gradients and quadrupole couplings", "method": {"name": "r²SCAN+U (U = 1 eV on Np)", "program": "dft", "known_error": "In our tests on 74 crystals, none a known magnet or with a U, 83 quadrupole couplings lay typically 10% from the measured ones, but small ones can be far off, and in four salts with nearly degenerate d orbitals Fe's Mössbauer splittings were mostly 1.6 to 3 times too large."}, "notes": ["The gradients are for atoms at rest. Vzz is the tensor's principal value of largest size. A coupling is the size of eQVzz/h, for the isotope's tabulated quadrupole moment Q (Stone, IAEA, INDC(NDS)-0833, 2021). A site's number counts its element's sites in the structure's order.", "Spin–orbit coupling is left out, which can move the gradients at and beside Np. In our tests it moved some heavy elements' by next to nothing, and Bi's in Bi₂Se₃ by over half.", "The gradients are those of the magnetic state, whose order, uneven filling of the orbitals or slight distortion can give a site a gradient or an asymmetry that the structure's symmetry forbids. Where it makes a site's atoms differ, the largest is given. An NQR line leaves out the hyperfine field of that order, which would split it.", "The remaining notes are on the crystal's structure and ground state.", "The ground state's moments on neptunium are the spins alone, without the orbital moments that spin–orbit coupling brings. The real moments on neptunium, and their order, may be quite different, or they may vanish.", "With spin–orbit coupling a gap in r²SCAN+U is usually too narrow, so it needn't be nearer the real one than the gap without.", "r²SCAN+U can choose the wrong magnetic order, or give one to a crystal that really has none."], "caution": "Some of these results are doubtful; see the notes after them.", "structure": {"cell": {"a": 5.429, "c": 14.565}, "sites": [["Ca", "3a", 0, 0, 0], ["Mg", "3a", 0, 0, 0.2095], ["Mg", "3a", 0, 0, 0.7221], ["Np", "3a", 0, 0, 0.515], ["O", "9b", -0.0024, 0.3171, 0.1157], ["O", "9b", 0.0679, 0.7055, 0.2741]], "relaxed_in": "r²SCAN+U (U = 1 eV on Np)", "starting_structure": "a calculated one from the Alexandria database"}, "values": {"sites": {"Ca": {"Vzz_1e21_V_per_m2": 1.94, "asymmetry": 0.0, "isotope": "43Ca", "quadrupole_coupling_size_MHz": 1.91, "highest_NQR_line_MHz": 0.41}, "Mg1": {"Vzz_1e21_V_per_m2": 0.54, "asymmetry": 0.0, "Vzz_axis": "along c", "isotope": "25Mg", "quadrupole_coupling_size_MHz": 2.6, "highest_NQR_line_MHz": 0.78}, "Mg2": {"Vzz_1e21_V_per_m2": 0.71, "asymmetry": 0.0, "Vzz_axis": "along c", "isotope": "25Mg", "quadrupole_coupling_size_MHz": 3.41, "highest_NQR_line_MHz": 1.02}, "Np": {"Vzz_1e21_V_per_m2": null}, "O1": {"Vzz_1e21_V_per_m2": 2.32, "asymmetry": 0.8, "isotope": "17O", "quadrupole_coupling_size_MHz": 1.44, "highest_NQR_line_MHz": 0.393}, "O2": {"Vzz_1e21_V_per_m2": 2.47, "asymmetry": 0.91, "isotope": "17O", "quadrupole_coupling_size_MHz": 1.53, "highest_NQR_line_MHz": 0.411}}}, "ground_state": {"method": "r²SCAN+U", "program": "dft", "energy_above_hull_meV_per_atom": 63, "magnetic_order": "ferromagnetic"}, "notes_on_the_results": {"notes": ["In 10²¹ V/m², Vzz comes out as +15.4 (asymmetry 0.00) at Np. That isn't given as a value, since the f shell may be partly filled, and this calculation can't be relied on for which of its orbitals are filled.", "Where the asymmetry is near 1, Vzz's sign and axis say little.", "The remaining notes are on the crystal's structure and ground state.", "The electrons with a U may settle in several states, and this is the lowest that a search found in this cell."]}, "run_times": {"this_property": ["r²SCAN+U single point with electric field gradients (10 atoms, 392 k-points, spin-polarised): 23 s on 16 vCPUs (Intel Xeon)."]}}